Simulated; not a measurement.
{"material": "amorphous LuNbO₄ on 4H-SiC", "family": "amorphous insulators on GaN and silicon carbide", "design": {"channel": "4H-SiC", "host": "Nb", "guest": "Lu", "share": 0.5, "nitrogen": 0}, "what": "one periodic stack of amorphous LuNbO₄ and 4H-SiC(0001), with two interfaces", "formula": "Lu15Nb15C120H24O72Si120", "method": "Quenched from the melt with the learned potential PET-MAD, and partly relaxed in r²SCAN with the channel's inner planes held. The barriers use this stack's line-up, HSE06 edges for the channel, and dielectric-dependent PBE0 edges for the vibrating glass. The channel is two mirrored halves, whose backs are capped with hydrogen and face each other across a gap.", "check_against_measurements": {"summary": "Barriers for holes were compared with 18 photoemission values from three groups, mostly of simple oxides on GaN. A change of insulator within one group's values was 0.63 eV off, against 1.03 eV for predicting no change, but among the metal oxides alone it was hardly better than predicting no change. Barriers for electrons failed the same check (1.6 eV off, no better than no change), and oxynitrides, the interface's own dipole and the other properties are unchecked.", "properties": {"barrier for holes": {"bar": "missed, with an error in a change of 0.63 eV, where 0.5 was allowed and predicting no change gives 1.03", "least_change_taken_as_resolved": "0.65 eV"}}, "failed": {"barrier for electrons": "an error in a change of 1.63 eV, against a bar of 0.50 and 1.60 for predicting no change"}}, "known_limit": "Against 12 measured cases on GaN and SiC, ten of this method's conduction edges were within about 0.8 eV, as often high as low. MgO's was about 3 eV too low, and that of an oxide of Al and Ti 1.5 eV too high. So a change in the barrier for electrons between insulators was no better than predicting none.", "caveats": ["By our own rule, a cell is partly crystallised if its cations' strongest Bragg peak is over half a perfect crystal's. Glassy ones have 0.15 to 0.4 of it, and some lie between.", "The hybrid's gaps of these glasses can miss those of real films by about 2 eV either way. Silica's is 9.9 eV against a measured 8.9 (Afanas'ev and Stesmans, 2000), and MgO's barriers on GaN are 2.3 eV for holes and 0.1 for electrons, against a measured 1.2 and 2.8 (Supardan and colleagues, 2019)."], "quench_ps": 13.8, "partly_crystallised": false, "strongest_bragg_peak_of_the_cations": 0.284, "barriers_ev": {"electrons": -0.421, "holes": 2.675}, "r2scan_gap_at_one_k_point_ev": 1.345, "largest_force_left_ev_angstrom": 0.078, "structure_from_learned_potential": {"lattice_angstrom": [[9.228, 5.328, 0.0], [-9.228, 5.328, 0.0], [0.0, 0.0, 44.153]], "sites_fractional": [["Si", 0.9981, 0.4997, 0.6218], ["Si", 0.1663, 0.8331, 0.6207], ["Si", 0.0003, 0.0083, 0.6187], ["Si", 0.1665, 0.3344, 0.6189], ["Si", 0.3318, 0.6687, 0.6206], ["Si", 0.331, 0.1682, 0.6198], ["Si", 0.4938, 0.5015, 0.6227], ["Si", 0.668, 0.8367, 0.6226], ["Si", 0.5005, 0.9999, 0.623], ["Si", 0.6628, 0.3351, 0.6215], ["Si", 0.8216, 0.6565, 0.6184], ["Si", 0.8295, 0.165, 0.6225], ["C", 0.1645, 0.6671, 0.6065], ["C", 0.3333, 0.0004, 0.6073], ["C", 0.1666, 0.1686, 0.6045], ["C", 0.3314, 0.5024, 0.6062], ["C", 0.5009, 0.8348, 0.6072], ["C", 0.4976, 0.3364, 0.607], ["C", 0.6605, 0.667, 0.6067], ["C", 0.8313, 0.0018, 0.6064], ["C", 0.6644, 0.1674, 0.6077], ["C", 0.8313, 0.4968, 0.6055], ["C", 0.9957, 0.8331, 0.608], ["C", 0.9969, 0.3316, 0.6071], ["Si", 0.1662, 0.6666, 0.5638], ["Si", 0.334, 0.9999, 0.5641], ["Si", 0.1667, 0.1671, 0.5627], ["Si", 0.3335, 0.5007, 0.5637], ["Si", 0.5005, 0.8338, 0.5643], ["Si", 0.4999, 0.3343, 0.5641], ["Si", 0.6647, 0.6667, 0.5639], ["Si", 0.8325, 0.0004, 0.5637], ["Si", 0.6662, 0.1667, 0.5645], ["Si", 0.8329, 0.4988, 0.5634], ["Si", 0.9993, 0.8332, 0.564], ["Si", 0.9988, 0.3328, 0.5641], ["C", 0.1667, 0.5, 0.5495], ["C", 0.3333, 0.8333, 0.5495], ["C", 0.1667, 1.0, 0.5495], ["C", 0.3333, 0.3333, 0.5495], ["C", 0.5, 0.6667, 0.5495], ["C", 0.5, 0.1667, 0.5495], ["C", 0.6667, 0.5, 0.5495], ["C", 0.8333, 0.8333, 0.5495], ["C", 0.6667, 1.0, 0.5495], ["C", 0.8333, 0.3333, 0.5495], ["C", 0.0, 0.6667, 0.5495], ["C", 0.0, 0.1667, 0.5495], ["Si", 0.1667, 0.5, 0.5066], ["Si", 0.3333, 0.8333, 0.5066], ["Si", 0.1667, 1.0, 0.5066], ["Si", 0.3333, 0.3333, 0.5066], ["Si", 0.5, 0.6667, 0.5066], ["Si", 0.5, 0.1667, 0.5066], ["Si", 0.6667, 0.5, 0.5066], ["Si", 0.8333, 0.8333, 0.5066], ["Si", 0.6667, 1.0, 0.5066], ["Si", 0.8333, 0.3333, 0.5066], ["Si", 0.0, 0.6667, 0.5066], ["Si", 0.0, 0.1667, 0.5066], ["C", 0.1667, 0.6667, 0.4923], ["C", 0.3333, 0.0, 0.4923], ["C", 0.1667, 0.1667, 0.4923], ["C", 0.3333, 0.5, 0.4923], ["C", 0.5, 0.8333, 0.4923], ["C", 0.5, 0.3333, 0.4923], ["C", 0.6667, 0.6667, 0.4923], ["C", 0.8333, 0.0, 0.4923], ["C", 0.6667, 0.1667, 0.4923], ["C", 0.8333, 0.5, 0.4923], ["C", 0.0, 0.8333, 0.4923], ["C", 0.0, 0.3333, 0.4923], ["Si", 0.1667, 0.6667, 0.4496], ["Si", 0.3333, 0.0, 0.4496], ["Si", 0.1667, 0.1667, 0.4496], ["Si", 0.3333, 0.5, 0.4496], ["Si", 0.5, 0.8333, 0.4496], ["Si", 0.5, 0.3333, 0.4496], ["Si", 0.6667, 0.6667, 0.4496], ["Si", 0.8333, 0.0, 0.4496], ["Si", 0.6667, 0.1667, 0.4496], ["Si", 0.8333, 0.5, 0.4496], ["Si", 0.0, 0.8333, 0.4496], ["Si", 0.0, 0.3333, 0.4496], ["C", 1.0, 0.5, 0.4355], ["C", 0.1667, 0.8333, 0.4355], ["C", 0.0, 0.0, 0.4355], ["C", 0.1667, 0.3333, 0.4355], ["C", 0.3333, 0.6667, 0.4355], ["C", 0.3333, 0.1667, 0.4355], ["C", 0.5, 0.5, 0.4355], ["C", 0.6667, 0.8333, 0.4355], ["C", 0.5, 1.0, 0.4355], ["C", 0.6667, 0.3333, 0.4355], ["C", 0.8333, 0.6667, 0.4355], ["C", 0.8333, 0.1667, 0.4355], ["Si", 1.0, 0.5, 0.3926], ["Si", 0.1667, 0.8333, 0.3926], ["Si", 0.0, 0.0, 0.3926], ["Si", 0.1667, 0.3333, 0.3926], ["Si", 0.3333, 0.6667, 0.3926], ["Si", 0.3333, 0.1667, 0.3926], ["Si", 0.5, 0.5, 0.3926], ["Si", 0.6667, 0.8333, 0.3926], ["Si", 0.5, 1.0, 0.3926], ["Si", 0.6667, 0.3333, 0.3926], ["Si", 0.8333, 0.6667, 0.3926], ["Si", 0.8333, 0.1667, 0.3926], ["C", 0.1667, 0.6667, 0.3783], ["C", 0.3333, 0.0, 0.3783], ["C", 0.1667, 0.1667, 0.3783], ["C", 0.3333, 0.5, 0.3783], ["C", 0.5, 0.8333, 0.3783], ["C", 0.5, 0.3333, 0.3783], ["C", 0.6667, 0.6667, 0.3783], ["C", 0.8333, 0.0, 0.3783], ["C", 0.6667, 0.1667, 0.3783], ["C", 0.8333, 0.5, 0.3783], ["C", 0.0, 0.8333, 0.3783], ["C", 0.0, 0.3333, 0.3783], ["H", 0.1667, 0.6667, 0.354], ["H", 0.3333, 0.0, 0.354], ["H", 0.1667, 0.1667, 0.354], ["H", 0.3333, 0.5, 0.354], ["H", 0.5, 0.8333, 0.354], ["H", 0.5, 0.3333, 0.354], ["H", 0.6667, 0.6667, 0.354], ["H", 0.8333, 0.0, 0.354], ["H", 0.6667, 0.1667, 0.354], ["H", 0.8333, 0.5, 0.354], ["H", 0.0, 0.8333, 0.354], ["H", 0.0, 0.3333, 0.354], ["Si", 0.0005, 0.5014, 0.9991], ["Si", 0.1702, 0.8353, 0.0016], ["Si", 0.0025, 0.0051, 0.0032], ["Si", 0.1715, 0.336, 0.9982], ["Si", 0.3346, 0.6656, 0.9978], ["Si", 0.3322, 0.1676, 0.0016], ["Si", 0.5039, 0.503, 1.0], ["Si", 0.6736, 0.8375, 0.9991], ["Si", 0.5023, 0.0078, 0.9982], ["Si", 0.6662, 0.3381, 0.0015], ["Si", 0.835, 0.6685, 0.0001], ["Si", 0.836, 0.1711, 0.9996], ["C", 0.1696, 0.6676, 0.0139], ["C", 0.3354, 0.0022, 0.0149], ["C", 0.1687, 0.1709, 0.0152], ["C", 0.3371, 0.5029, 0.0136], ["C", 0.5027, 0.8367, 0.0112], ["C", 0.499, 0.3353, 0.0147], ["C", 0.6694, 0.6695, 0.0142], ["C", 0.8339, 0.0033, 0.015], ["C", 0.6681, 0.1709, 0.0142], ["C", 0.8346, 0.5029, 0.0144], ["C", 0.0015, 0.8344, 0.0145], ["C", 0.0042, 0.3363, 0.0134], ["Si", 0.1675, 0.6664, 0.0567], ["Si", 0.3341, 0.0003, 0.0573], ["Si", 0.1671, 0.1681, 0.0575], ["Si", 0.3338, 0.5007, 0.0565], ["Si", 0.5003, 0.8338, 0.0557], ["Si", 0.4996, 0.3337, 0.0573], ["Si", 0.6669, 0.6672, 0.0569], ["Si", 0.8328, 0.0006, 0.0573], ["Si", 0.6668, 0.1672, 0.0568], ["Si", 0.8338, 0.5005, 0.0571], ["Si", 1.0, 0.8329, 0.0573], ["Si", 0.001, 0.334, 0.0563], ["C", 0.1667, 0.5, 0.0712], ["C", 0.3333, 0.8333, 0.0712], ["C", 0.1667, 1.0, 0.0712], ["C", 0.3333, 0.3333, 0.0712], ["C", 0.5, 0.6667, 0.0712], ["C", 0.5, 0.1667, 0.0712], ["C", 0.6667, 0.5, 0.0712], ["C", 0.8333, 0.8333, 0.0712], ["C", 0.6667, 1.0, 0.0712], ["C", 0.8333, 0.3333, 0.0712], ["C", 0.0, 0.6667, 0.0712], ["C", 0.0, 0.1667, 0.0712], ["Si", 0.1667, 0.5, 0.1141], ["Si", 0.3333, 0.8333, 0.1141], ["Si", 0.1667, 1.0, 0.1141], ["Si", 0.3333, 0.3333, 0.1141], ["Si", 0.5, 0.6667, 0.1141], ["Si", 0.5, 0.1667, 0.1141], ["Si", 0.6667, 0.5, 0.1141], ["Si", 0.8333, 0.8333, 0.1141], ["Si", 0.6667, 1.0, 0.1141], ["Si", 0.8333, 0.3333, 0.1141], ["Si", 0.0, 0.6667, 0.1141], ["Si", 0.0, 0.1667, 0.1141], ["C", 0.1667, 0.6667, 0.1283], ["C", 0.3333, 0.0, 0.1283], ["C", 0.1667, 0.1667, 0.1283], ["C", 0.3333, 0.5, 0.1283], ["C", 0.5, 0.8333, 0.1283], ["C", 0.5, 0.3333, 0.1283], ["C", 0.6667, 0.6667, 0.1283], ["C", 0.8333, 0.0, 0.1283], ["C", 0.6667, 0.1667, 0.1283], ["C", 0.8333, 0.5, 0.1283], ["C", 0.0, 0.8333, 0.1283], ["C", 0.0, 0.3333, 0.1283], ["Si", 0.1667, 0.6667, 0.1711], ["Si", 0.3333, 0.0, 0.1711], ["Si", 0.1667, 0.1667, 0.1711], ["Si", 0.3333, 0.5, 0.1711], ["Si", 0.5, 0.8333, 0.1711], ["Si", 0.5, 0.3333, 0.1711], ["Si", 0.6667, 0.6667, 0.1711], ["Si", 0.8333, 0.0, 0.1711], ["Si", 0.6667, 0.1667, 0.1711], ["Si", 0.8333, 0.5, 0.1711], ["Si", 0.0, 0.8333, 0.1711], ["Si", 0.0, 0.3333, 0.1711], ["C", 1.0, 0.5, 0.1852], ["C", 0.1667, 0.8333, 0.1852], ["C", 0.0, 0.0, 0.1852], ["C", 0.1667, 0.3333, 0.1852], ["C", 0.3333, 0.6667, 0.1852], ["C", 0.3333, 0.1667, 0.1852], ["C", 0.5, 0.5, 0.1852], ["C", 0.6667, 0.8333, 0.1852], ["C", 0.5, 1.0, 0.1852], ["C", 0.6667, 0.3333, 0.1852], ["C", 0.8333, 0.6667, 0.1852], ["C", 0.8333, 0.1667, 0.1852], ["Si", 1.0, 0.5, 0.2281], ["Si", 0.1667, 0.8333, 0.2281], ["Si", 0.0, 0.0, 0.2281], ["Si", 0.1667, 0.3333, 0.2281], ["Si", 0.3333, 0.6667, 0.2281], ["Si", 0.3333, 0.1667, 0.2281], ["Si", 0.5, 0.5, 0.2281], ["Si", 0.6667, 0.8333, 0.2281], ["Si", 0.5, 1.0, 0.2281], ["Si", 0.6667, 0.3333, 0.2281], ["Si", 0.8333, 0.6667, 0.2281], ["Si", 0.8333, 0.1667, 0.2281], ["C", 0.1667, 0.6667, 0.2424], ["C", 0.3333, 0.0, 0.2424], ["C", 0.1667, 0.1667, 0.2424], ["C", 0.3333, 0.5, 0.2424], ["C", 0.5, 0.8333, 0.2424], ["C", 0.5, 0.3333, 0.2424], ["C", 0.6667, 0.6667, 0.2424], ["C", 0.8333, 0.0, 0.2424], ["C", 0.6667, 0.1667, 0.2424], ["C", 0.8333, 0.5, 0.2424], ["C", 0.0, 0.8333, 0.2424], ["C", 0.0, 0.3333, 0.2424], ["H", 0.1667, 0.6667, 0.2666], ["H", 0.3333, 0.0, 0.2666], ["H", 0.1667, 0.1667, 0.2666], ["H", 0.3333, 0.5, 0.2666], ["H", 0.5, 0.8333, 0.2666], ["H", 0.5, 0.3333, 0.2666], ["H", 0.6667, 0.6667, 0.2666], ["H", 0.8333, 0.0, 0.2666], ["H", 0.6667, 0.1667, 0.2666], ["H", 0.8333, 0.5, 0.2666], ["H", 0.0, 0.8333, 0.2666], ["H", 0.0, 0.3333, 0.2666], ["O", 0.2564, 0.9976, 0.8222], ["Nb", 0.279, 0.0875, 0.7424], ["Nb", 0.1331, 0.4094, 0.8661], ["O", 0.4991, 0.7388, 0.7751], ["Lu", 0.9676, 0.8218, 0.6749], ["Lu", 0.0327, 0.9831, 0.8121], ["O", 0.7054, 0.8425, 0.962], ["Lu", 0.9127, 0.8779, 0.7423], ["O", 0.5007, 0.0328, 0.9616], ["O", 0.1205, 0.0535, 0.7675], ["O", 0.7438, 0.4214, 0.72], ["Nb", 0.1761, 0.1766, 0.6843], ["O", 0.3504, 0.2204, 0.7115], ["O", 0.3069, 0.8647, 0.9129], ["O", 0.4397, 0.1339, 0.9081], ["O", 0.8167, 0.1553, 0.6599], ["O", 0.6548, 0.9285, 0.8293], ["O", 0.6309, 0.5547, 0.7738], ["O", 0.0589, 0.4896, 0.7814], ["O", 0.1489, 0.2945, 0.7099], ["Nb", 0.453, 0.1436, 0.8137], ["O", 0.5187, 0.5056, 0.9625], ["O", 0.9853, 0.7469, 0.823], ["O", 0.3512, 0.828, 0.8572], ["O", 0.8332, 0.8441, 0.7882], ["O", 0.7797, 0.4342, 0.7932], ["O", 0.2161, 0.6297, 0.7168], ["O", 0.443, 0.5352, 0.8163], ["O", 0.5096, 0.8386, 0.7089], ["Lu", 0.6898, 0.197, 0.9359], ["O", 0.2628, 0.7537, 0.8009], ["O", 0.0957, 0.9568, 0.9187], ["Lu", 0.8196, 0.3371, 0.685], ["O", 0.9215, 0.9155, 0.8566], ["O", 0.6596, 0.3518, 0.9642], ["O", 0.0109, 0.0264, 0.6565], ["O", 0.6829, 0.1435, 0.7134], ["O", 0.484, 0.5058, 0.6598], ["Nb", 0.4563, 0.553, 0.7654], ["O", 0.6871, 0.8564, 0.6596], ["Nb", 0.6842, 0.5056, 0.9324], ["O", 0.8508, 0.9878, 0.9083], ["O", 0.2973, 0.376, 0.8744], ["O", 0.5105, 0.6637, 0.8666], ["O", 0.8735, 0.2216, 0.765], ["O", 0.3131, 0.1677, 0.6563], ["O", 0.1921, 0.3389, 0.9619], ["O", 0.5312, 0.1113, 0.8499], ["O", 0.8284, 0.1719, 0.9632], ["O", 0.4351, 0.1956, 0.769], ["Lu", 0.3007, 0.514, 0.6913], ["O", 0.7993, 0.7044, 0.9075], ["O", 0.9572, 0.699, 0.7636], ["Nb", 0.8712, 0.8845, 0.9368], ["O", 0.4754, 0.5427, 0.7235], ["O", 0.1995, 0.5234, 0.9036], ["Lu", 0.1557, 0.6535, 0.9333], ["O", 0.8295, 0.671, 0.9621], ["Nb", 0.0621, 0.3245, 0.7853], ["Lu", 0.8123, 0.0435, 0.8627], ["O", 0.588, 0.1013, 0.7915], ["Lu", 0.4585, 0.7452, 0.8247], ["O", 0.326, 0.6699, 0.6575], ["Lu", 0.7363, 0.0001, 0.7841], ["Nb", 0.4632, 0.9964, 0.8846], ["O", 0.9395, 0.1212, 0.8114], ["Lu", 0.1562, 0.6886, 0.7563], ["O", 0.3244, 0.648, 0.9602], ["O", 0.2552, 0.3986, 0.7679], ["Lu", 0.6985, 0.2703, 0.7553], ["O", 0.1104, 0.5646, 0.8473], ["O", 0.0932, 0.9957, 0.7095], ["O", 0.7871, 0.9699, 0.7285], ["O", 0.7603, 0.4138, 0.9121], ["O", 0.3173, 0.1531, 0.9645], ["O", 0.4768, 0.3129, 0.83], ["O", 0.803, 0.637, 0.655], ["Nb", 0.8809, 0.7314, 0.8677], ["O", 0.6624, 0.3464, 0.6584], ["Nb", 0.2701, 0.0067, 0.9349], ["Nb", 0.8116, 0.6153, 0.7935], ["O", 0.5354, 0.4713, 0.9048], ["Lu", 0.6482, 0.5214, 0.6931], ["Nb", 0.1682, 0.7523, 0.8366], ["Nb", 0.6796, 0.979, 0.6946], ["O", 0.998, 0.5117, 0.9628], ["O", 0.9568, 0.2623, 0.8755], ["O", 0.1486, 0.3661, 0.8249], ["O", 0.9992, 0.0075, 0.9664], ["O", 0.0502, 0.7349, 0.8776], ["O", 0.1779, 0.3295, 0.6558], ["Lu", 0.3436, 0.4737, 0.9307], ["O", 0.1613, 0.8299, 0.6583], ["O", 0.721, 0.591, 0.8433], ["O", 0.6415, 0.0362, 0.8977], ["O", 0.5012, 0.9883, 0.6599], ["Lu", 0.3239, 0.8301, 0.689], ["O", 0.8194, 0.7229, 0.7098], ["Nb", 0.4876, 0.4893, 0.8547], ["O", 0.9926, 0.4924, 0.6582], ["O", 0.1787, 0.8399, 0.9642], ["O", 0.2764, 0.9126, 0.7347]]}, "structure_after_r2scan": {"lattice_angstrom": [[9.228, 5.328, 0.0], [-9.228, 5.328, 0.0], [0.0, 0.0, 44.153]], "sites_fractional": [["Si", 0.9979, 0.4976, 0.6216], ["Si", 0.1669, 0.8311, 0.6204], ["Si", 0.0002, 0.0063, 0.6187], ["Si", 0.1665, 0.3321, 0.6191], ["Si", 0.3317, 0.6662, 0.6202], ["Si", 0.3311, 0.1664, 0.6196], ["Si", 0.4946, 0.4997, 0.6224], ["Si", 0.6681, 0.834, 0.6219], ["Si", 0.5003, 0.9978, 0.6228], ["Si", 0.6632, 0.3332, 0.6212], ["Si", 0.8214, 0.6547, 0.6182], ["Si", 0.8297, 0.1623, 0.622], ["C", 0.1644, 0.6651, 0.6064], ["C", 0.3334, 0.9991, 0.6073], ["C", 0.1664, 0.1666, 0.6047], ["C", 0.3315, 0.5002, 0.6062], ["C", 0.5007, 0.8329, 0.6072], ["C", 0.4979, 0.3343, 0.6071], ["C", 0.6607, 0.6652, 0.6064], ["C", 0.8317, 0.9997, 0.6063], ["C", 0.6645, 0.1657, 0.6077], ["C", 0.8313, 0.4954, 0.6055], ["C", 0.996, 0.8314, 0.6081], ["C", 0.9973, 0.33, 0.6072], ["Si", 0.1661, 0.6661, 0.5638], ["Si", 0.334, 0.9997, 0.5641], ["Si", 0.1666, 0.1668, 0.5628], ["Si", 0.3335, 0.5003, 0.5637], ["Si", 0.5005, 0.8334, 0.5642], ["Si", 0.4999, 0.3339, 0.564], ["Si", 0.6645, 0.6662, 0.5638], ["Si", 0.8327, 0.0002, 0.5636], ["Si", 0.6662, 0.1664, 0.5644], ["Si", 0.8329, 0.4984, 0.5634], ["Si", 0.9993, 0.8329, 0.5639], ["Si", 0.999, 0.3325, 0.5641], ["C", 0.1667, 0.5, 0.5495], ["C", 0.3333, 0.8333, 0.5495], ["C", 0.1667, 1.0, 0.5495], ["C", 0.3333, 0.3333, 0.5495], ["C", 0.5, 0.6667, 0.5495], ["C", 0.5, 0.1667, 0.5495], ["C", 0.6667, 0.5, 0.5495], ["C", 0.8333, 0.8333, 0.5495], ["C", 0.6667, 1.0, 0.5495], ["C", 0.8333, 0.3333, 0.5495], ["C", 0.0, 0.6667, 0.5495], ["C", 0.0, 0.1667, 0.5495], ["Si", 0.1667, 0.5, 0.5066], ["Si", 0.3333, 0.8333, 0.5066], ["Si", 0.1667, 1.0, 0.5066], ["Si", 0.3333, 0.3333, 0.5066], ["Si", 0.5, 0.6667, 0.5066], ["Si", 0.5, 0.1667, 0.5066], ["Si", 0.6667, 0.5, 0.5066], ["Si", 0.8333, 0.8333, 0.5066], ["Si", 0.6667, 1.0, 0.5066], ["Si", 0.8333, 0.3333, 0.5066], ["Si", 0.0, 0.6667, 0.5066], ["Si", 0.0, 0.1667, 0.5066], ["C", 0.1667, 0.6667, 0.4923], ["C", 0.3333, 0.0, 0.4923], ["C", 0.1667, 0.1667, 0.4923], ["C", 0.3333, 0.5, 0.4923], ["C", 0.5, 0.8333, 0.4923], ["C", 0.5, 0.3333, 0.4923], ["C", 0.6667, 0.6667, 0.4923], ["C", 0.8333, 0.0, 0.4923], ["C", 0.6667, 0.1667, 0.4923], ["C", 0.8333, 0.5, 0.4923], ["C", 0.0, 0.8333, 0.4923], ["C", 0.0, 0.3333, 0.4923], ["Si", 0.1667, 0.6667, 0.4496], ["Si", 0.3333, 0.0, 0.4496], ["Si", 0.1667, 0.1667, 0.4496], ["Si", 0.3333, 0.5, 0.4496], ["Si", 0.5, 0.8333, 0.4496], ["Si", 0.5, 0.3333, 0.4496], ["Si", 0.6667, 0.6667, 0.4496], ["Si", 0.8333, 0.0, 0.4496], ["Si", 0.6667, 0.1667, 0.4496], ["Si", 0.8333, 0.5, 0.4496], ["Si", 0.0, 0.8333, 0.4496], ["Si", 0.0, 0.3333, 0.4496], ["C", 1.0, 0.5, 0.4355], ["C", 0.1667, 0.8333, 0.4355], ["C", 0.0, 0.0, 0.4355], ["C", 0.1667, 0.3333, 0.4355], ["C", 0.3333, 0.6667, 0.4355], ["C", 0.3333, 0.1667, 0.4355], ["C", 0.5, 0.5, 0.4355], ["C", 0.6667, 0.8333, 0.4355], ["C", 0.5, 1.0, 0.4355], ["C", 0.6667, 0.3333, 0.4355], ["C", 0.8333, 0.6667, 0.4355], ["C", 0.8333, 0.1667, 0.4355], ["Si", 1.0, 0.5, 0.3926], ["Si", 0.1667, 0.8333, 0.3926], ["Si", 0.0, 0.0, 0.3926], ["Si", 0.1667, 0.3333, 0.3926], ["Si", 0.3333, 0.6667, 0.3926], ["Si", 0.3333, 0.1667, 0.3926], ["Si", 0.5, 0.5, 0.3926], ["Si", 0.6667, 0.8333, 0.3926], ["Si", 0.5, 1.0, 0.3926], ["Si", 0.6667, 0.3333, 0.3926], ["Si", 0.8333, 0.6667, 0.3926], ["Si", 0.8333, 0.1667, 0.3926], ["C", 0.1667, 0.6667, 0.3783], ["C", 0.3333, 0.0, 0.3783], ["C", 0.1667, 0.1667, 0.3783], ["C", 0.3333, 0.5, 0.3783], ["C", 0.5, 0.8333, 0.3783], ["C", 0.5, 0.3333, 0.3783], ["C", 0.6667, 0.6667, 0.3783], ["C", 0.8333, 0.0, 0.3783], ["C", 0.6667, 0.1667, 0.3783], ["C", 0.8333, 0.5, 0.3783], ["C", 0.0, 0.8333, 0.3783], ["C", 0.0, 0.3333, 0.3783], ["H", 0.1667, 0.6667, 0.354], ["H", 0.3333, 0.0, 0.354], ["H", 0.1667, 0.1667, 0.354], ["H", 0.3333, 0.5, 0.354], ["H", 0.5, 0.8333, 0.354], ["H", 0.5, 0.3333, 0.354], ["H", 0.6667, 0.6667, 0.354], ["H", 0.8333, 0.0, 0.354], ["H", 0.6667, 0.1667, 0.354], ["H", 0.8333, 0.5, 0.354], ["H", 0.0, 0.8333, 0.354], ["H", 0.0, 0.3333, 0.354], ["Si", 0.0, 0.4996, 0.999], ["Si", 0.1703, 0.8329, 0.0013], ["Si", 0.0025, 0.0031, 0.0029], ["Si", 0.1704, 0.3334, 0.9985], ["Si", 0.334, 0.6633, 0.9977], ["Si", 0.3318, 0.1653, 0.0013], ["Si", 0.5042, 0.5012, 0.0003], ["Si", 0.6729, 0.8356, 0.9994], ["Si", 0.5019, 0.0058, 0.9982], ["Si", 0.6658, 0.3355, 0.0016], ["Si", 0.8347, 0.6666, 0.0004], ["Si", 0.8361, 0.1691, 0.9996], ["C", 0.1692, 0.6656, 0.0137], ["C", 0.3351, 0.0004, 0.0147], ["C", 0.1684, 0.1685, 0.0151], ["C", 0.3369, 0.5011, 0.0135], ["C", 0.5021, 0.8349, 0.011], ["C", 0.4987, 0.333, 0.0146], ["C", 0.6692, 0.6683, 0.0143], ["C", 0.8343, 0.0017, 0.0148], ["C", 0.6682, 0.169, 0.0141], ["C", 0.8343, 0.501, 0.0143], ["C", 0.0019, 0.833, 0.0142], ["C", 0.0036, 0.3348, 0.0133], ["Si", 0.1674, 0.666, 0.0566], ["Si", 0.3339, 1.0, 0.0572], ["Si", 0.167, 0.1675, 0.0574], ["Si", 0.3337, 0.5003, 0.0565], ["Si", 0.5001, 0.8334, 0.0558], ["Si", 0.4993, 0.333, 0.0573], ["Si", 0.6669, 0.667, 0.057], ["Si", 0.833, 0.0003, 0.0572], ["Si", 0.6668, 0.1669, 0.0568], ["Si", 0.8337, 0.5002, 0.057], ["Si", 0.0001, 0.8326, 0.0572], ["Si", 0.0009, 0.3337, 0.0563], ["C", 0.1667, 0.5, 0.0712], ["C", 0.3333, 0.8333, 0.0712], ["C", 0.1667, 1.0, 0.0712], ["C", 0.3333, 0.3333, 0.0712], ["C", 0.5, 0.6667, 0.0712], ["C", 0.5, 0.1667, 0.0712], ["C", 0.6667, 0.5, 0.0712], ["C", 0.8333, 0.8333, 0.0712], ["C", 0.6667, 1.0, 0.0712], ["C", 0.8333, 0.3333, 0.0712], ["C", 0.0, 0.6667, 0.0712], ["C", 0.0, 0.1667, 0.0712], ["Si", 0.1667, 0.5, 0.1141], ["Si", 0.3333, 0.8333, 0.1141], ["Si", 0.1667, 1.0, 0.1141], ["Si", 0.3333, 0.3333, 0.1141], ["Si", 0.5, 0.6667, 0.1141], ["Si", 0.5, 0.1667, 0.1141], ["Si", 0.6667, 0.5, 0.1141], ["Si", 0.8333, 0.8333, 0.1141], ["Si", 0.6667, 1.0, 0.1141], ["Si", 0.8333, 0.3333, 0.1141], ["Si", 0.0, 0.6667, 0.1141], ["Si", 0.0, 0.1667, 0.1141], ["C", 0.1667, 0.6667, 0.1283], ["C", 0.3333, 0.0, 0.1283], ["C", 0.1667, 0.1667, 0.1283], ["C", 0.3333, 0.5, 0.1283], ["C", 0.5, 0.8333, 0.1283], ["C", 0.5, 0.3333, 0.1283], ["C", 0.6667, 0.6667, 0.1283], ["C", 0.8333, 0.0, 0.1283], ["C", 0.6667, 0.1667, 0.1283], ["C", 0.8333, 0.5, 0.1283], ["C", 0.0, 0.8333, 0.1283], ["C", 0.0, 0.3333, 0.1283], ["Si", 0.1667, 0.6667, 0.1711], ["Si", 0.3333, 0.0, 0.1711], ["Si", 0.1667, 0.1667, 0.1711], ["Si", 0.3333, 0.5, 0.1711], ["Si", 0.5, 0.8333, 0.1711], ["Si", 0.5, 0.3333, 0.1711], ["Si", 0.6667, 0.6667, 0.1711], ["Si", 0.8333, 0.0, 0.1711], ["Si", 0.6667, 0.1667, 0.1711], ["Si", 0.8333, 0.5, 0.1711], ["Si", 0.0, 0.8333, 0.1711], ["Si", 0.0, 0.3333, 0.1711], ["C", 1.0, 0.5, 0.1852], ["C", 0.1667, 0.8333, 0.1852], ["C", 0.0, 0.0, 0.1852], ["C", 0.1667, 0.3333, 0.1852], ["C", 0.3333, 0.6667, 0.1852], ["C", 0.3333, 0.1667, 0.1852], ["C", 0.5, 0.5, 0.1852], ["C", 0.6667, 0.8333, 0.1852], ["C", 0.5, 1.0, 0.1852], ["C", 0.6667, 0.3333, 0.1852], ["C", 0.8333, 0.6667, 0.1852], ["C", 0.8333, 0.1667, 0.1852], ["Si", 1.0, 0.5, 0.2281], ["Si", 0.1667, 0.8333, 0.2281], ["Si", 0.0, 0.0, 0.2281], ["Si", 0.1667, 0.3333, 0.2281], ["Si", 0.3333, 0.6667, 0.2281], ["Si", 0.3333, 0.1667, 0.2281], ["Si", 0.5, 0.5, 0.2281], ["Si", 0.6667, 0.8333, 0.2281], ["Si", 0.5, 1.0, 0.2281], ["Si", 0.6667, 0.3333, 0.2281], ["Si", 0.8333, 0.6667, 0.2281], ["Si", 0.8333, 0.1667, 0.2281], ["C", 0.1667, 0.6667, 0.2424], ["C", 0.3333, 0.0, 0.2424], ["C", 0.1667, 0.1667, 0.2424], ["C", 0.3333, 0.5, 0.2424], ["C", 0.5, 0.8333, 0.2424], ["C", 0.5, 0.3333, 0.2424], ["C", 0.6667, 0.6667, 0.2424], ["C", 0.8333, 0.0, 0.2424], ["C", 0.6667, 0.1667, 0.2424], ["C", 0.8333, 0.5, 0.2424], ["C", 0.0, 0.8333, 0.2424], ["C", 0.0, 0.3333, 0.2424], ["H", 0.1667, 0.6667, 0.2666], ["H", 0.3333, 0.0, 0.2666], ["H", 0.1667, 0.1667, 0.2666], ["H", 0.3333, 0.5, 0.2666], ["H", 0.5, 0.8333, 0.2666], ["H", 0.5, 0.3333, 0.2666], ["H", 0.6667, 0.6667, 0.2666], ["H", 0.8333, 0.0, 0.2666], ["H", 0.6667, 0.1667, 0.2666], ["H", 0.8333, 0.5, 0.2666], ["H", 0.0, 0.8333, 0.2666], ["H", 0.0, 0.3333, 0.2666], ["O", 0.2612, 0.9817, 0.8229], ["Nb", 0.2814, 0.0781, 0.7428], ["Nb", 0.1342, 0.3958, 0.8664], ["O", 0.4958, 0.7162, 0.7753], ["Lu", 0.9702, 0.8166, 0.6745], ["Lu", 0.0356, 0.966, 0.8127], ["O", 0.7026, 0.8385, 0.9619], ["Lu", 0.9174, 0.8612, 0.7427], ["O", 0.5011, 0.0308, 0.9615], ["O", 0.122, 0.0415, 0.7682], ["O", 0.7417, 0.4054, 0.7203], ["Nb", 0.1767, 0.1692, 0.6844], ["O", 0.3517, 0.2104, 0.7121], ["O", 0.3158, 0.8573, 0.9134], ["O", 0.4438, 0.1256, 0.9064], ["O", 0.8179, 0.1487, 0.6595], ["O", 0.6566, 0.9068, 0.8293], ["O", 0.6375, 0.5395, 0.7741], ["O", 0.0713, 0.4726, 0.7787], ["O", 0.155, 0.2904, 0.7101], ["Nb", 0.458, 0.1267, 0.8137], ["O", 0.5204, 0.5037, 0.9628], ["O", 0.9909, 0.7333, 0.824], ["O", 0.3545, 0.8115, 0.8579], ["O", 0.8366, 0.8275, 0.7887], ["O", 0.7903, 0.4213, 0.7936], ["O", 0.2199, 0.6216, 0.716], ["O", 0.4467, 0.5143, 0.8169], ["O", 0.5119, 0.83, 0.7083], ["Lu", 0.6906, 0.1909, 0.9358], ["O", 0.2654, 0.7378, 0.8017], ["O", 0.1062, 0.9525, 0.9181], ["Lu", 0.821, 0.3275, 0.6844], ["O", 0.9254, 0.8999, 0.8572], ["O", 0.6592, 0.3458, 0.964], ["O", 0.011, 0.0223, 0.6567], ["O", 0.6919, 0.1323, 0.714], ["O", 0.4866, 0.5027, 0.6597], ["Nb", 0.4603, 0.5328, 0.7655], ["O", 0.6881, 0.8497, 0.6592], ["Nb", 0.6838, 0.4979, 0.9329], ["O", 0.852, 0.9732, 0.9078], ["O", 0.296, 0.3591, 0.8733], ["O", 0.5126, 0.6456, 0.8669], ["O", 0.8788, 0.2035, 0.7658], ["O", 0.3141, 0.1655, 0.6564], ["O", 0.1894, 0.3341, 0.9621], ["O", 0.5397, 0.0922, 0.8491], ["O", 0.8285, 0.167, 0.9632], ["O", 0.4392, 0.1823, 0.7696], ["Lu", 0.3075, 0.5087, 0.6904], ["O", 0.7981, 0.6948, 0.9078], ["O", 0.966, 0.6863, 0.7646], ["Nb", 0.8666, 0.8743, 0.9381], ["O", 0.4806, 0.5317, 0.7238], ["O", 0.1991, 0.5123, 0.9033], ["Lu", 0.1538, 0.6468, 0.9323], ["O", 0.8295, 0.6686, 0.9622], ["Nb", 0.0696, 0.3065, 0.785], ["Lu", 0.8158, 0.0288, 0.8622], ["O", 0.591, 0.083, 0.7911], ["Lu", 0.4598, 0.7252, 0.8253], ["O", 0.3263, 0.6649, 0.6573], ["Lu", 0.7404, 0.9832, 0.7846], ["Nb", 0.469, 0.9845, 0.8848], ["O", 0.9405, 0.1028, 0.8129], ["Lu", 0.166, 0.6792, 0.7562], ["O", 0.3232, 0.6432, 0.96], ["O", 0.263, 0.372, 0.7684], ["Lu", 0.7047, 0.2559, 0.7553], ["O", 0.1104, 0.5484, 0.8468], ["O", 0.0942, 0.9882, 0.7098], ["O", 0.7887, 0.9496, 0.7282], ["O", 0.7629, 0.4103, 0.9118], ["O", 0.3187, 0.1498, 0.964], ["O", 0.485, 0.2956, 0.8311], ["O", 0.8017, 0.6356, 0.6547], ["Nb", 0.8842, 0.7165, 0.8687], ["O", 0.6647, 0.3427, 0.6584], ["Nb", 0.2781, 0.0031, 0.9349], ["Nb", 0.8177, 0.6002, 0.7942], ["O", 0.5331, 0.4571, 0.9056], ["Lu", 0.6522, 0.5109, 0.6923], ["Nb", 0.1723, 0.7381, 0.8372], ["Nb", 0.6846, 0.9671, 0.6946], ["O", 0.997, 0.5086, 0.9625], ["O", 0.957, 0.2493, 0.8753], ["O", 0.149, 0.3529, 0.8247], ["O", 0.9999, 0.0026, 0.9658], ["O", 0.0521, 0.7156, 0.879], ["O", 0.1794, 0.3258, 0.6561], ["Lu", 0.3437, 0.4704, 0.9324], ["O", 0.1637, 0.8278, 0.6581], ["O", 0.7282, 0.5771, 0.8438], ["O", 0.6475, 0.0277, 0.8983], ["O", 0.4995, 0.985, 0.6598], ["Lu", 0.3261, 0.8249, 0.688], ["O", 0.8289, 0.7064, 0.7102], ["Nb", 0.4892, 0.4701, 0.8554], ["O", 0.9905, 0.4892, 0.6582], ["O", 0.1815, 0.8342, 0.9637], ["O", 0.2788, 0.9036, 0.7345]]}, "definitions": "The barrier for holes is the channel's valence edge less the insulator's, and that for electrons is the insulator's conduction edge less the channel's. By our own rule, the glass's valence edge passes over one filled level for every 20 anions, which in oxides usually puts it 0.2 to 0.7 eV under the highest, and with nitrogen can put it further. Its conduction edge passes over up to as many empty levels that are spread over fewer than ten atoms.", "run_times": ["r²SCAN and HSE06 on the channel's crystal (8 atoms): 8 s on 16 vCPUs (Intel Xeon).", "melt, quench and vibrations of the glass with PET-MAD, 6 runs (102 atoms): 2,126 to 3,029 s each on 4 vCPUs (AMD EPYC).", "r²SCAN relaxation of the glass in the DFT code, 6 runs (102 atoms): 241 to 834 s each on 16 vCPUs (AMD EPYC, Intel Xeon).", "levels of the glass in the DFT code, once with HSE06 and twice with dielectric-dependent PBE0, 6 runs (102 atoms): 378 to 682 s each on 16 vCPUs (AMD EPYC, Intel Xeon).", "melt and quench of the insulator on the channel with PET-MAD, 10 runs (270 atoms): 638 to 2,855 s each on 16 vCPUs (AMD EPYC, Intel Xeon).", "r²SCAN relaxation of the stack in the DFT code, 10 runs (366 atoms): 293 to 807 s each on 16 vCPUs (AMD EPYC, Intel Xeon)."]}